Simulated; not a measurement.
{"material": "amorphous Si₀.₇Zn₀.₃O₁.₇ on 4H-SiC", "family": "amorphous insulators on GaN and silicon carbide", "design": {"channel": "4H-SiC", "host": "Si", "guest": "Zn", "share": 0.3, "nitrogen": 0}, "what": "one periodic stack of amorphous Si₀.₇Zn₀.₃O₁.₇ and 4H-SiC(0001), with two interfaces", "formula": "Zn12C120H24O80Si148", "method": "Quenched from the melt with the learned potential PET-MAD, and partly relaxed in r²SCAN with the channel's inner planes held. The barriers use this stack's line-up, HSE06 edges for the channel, and dielectric-dependent PBE0 edges for the vibrating glass. The channel is two mirrored halves, whose backs are capped with hydrogen and face each other across a gap.", "check_against_measurements": {"summary": "Barriers for holes were compared with 18 photoemission values from three groups, mostly of simple oxides on GaN. A change of insulator within one group's values was 0.63 eV off, against 1.03 eV for predicting no change, but among the metal oxides alone it was hardly better than predicting no change. Barriers for electrons failed the same check (1.6 eV off, no better than no change), and oxynitrides, the interface's own dipole and the other properties are unchecked.", "properties": {"barrier for holes": {"bar": "missed, with an error in a change of 0.63 eV, where 0.5 was allowed and predicting no change gives 1.03", "least_change_taken_as_resolved": "0.65 eV"}}, "failed": {"barrier for electrons": "an error in a change of 1.63 eV, against a bar of 0.50 and 1.60 for predicting no change"}}, "known_limit": "Against 12 measured cases on GaN and SiC, ten of this method's conduction edges were within about 0.8 eV, as often high as low. MgO's was about 3 eV too low, and that of an oxide of Al and Ti 1.5 eV too high. So a change in the barrier for electrons between insulators was no better than predicting none.", "caveats": ["By our own rule, a cell is partly crystallised if its cations' strongest Bragg peak is over half a perfect crystal's. Glassy ones have 0.15 to 0.4 of it, and some lie between.", "The hybrid's gaps of these glasses can miss those of real films by about 2 eV either way. Silica's is 9.9 eV against a measured 8.9 (Afanas'ev and Stesmans, 2000), and MgO's barriers on GaN are 2.3 eV for holes and 0.1 for electrons, against a measured 1.2 and 2.8 (Supardan and colleagues, 2019)."], "against_photoemission": "This very pair wasn't compared. In the check's SiO₂ on 4H-SiC, the insulator's conduction edge over the channel's valence edge is 0.13 eV above one group's measured value, and the barrier for holes is 0.88 eV above one group's measured value. This design may miss by another amount.", "quench_ps": 13.8, "partly_crystallised": false, "strongest_bragg_peak_of_the_cations": 0.239, "barriers_ev": {"electrons": 2.052, "holes": 2.411}, "r2scan_gap_at_one_k_point_ev": 3.138, "largest_force_left_ev_angstrom": 0.056, "structure_from_learned_potential": {"lattice_angstrom": [[9.228, 5.328, 0.0], [-9.228, 5.328, 0.0], [0.0, 0.0, 47.208]], "sites_fractional": [["Si", 0.9983, 0.5007, 0.5781], ["Si", 0.1606, 0.8349, 0.5796], ["Si", 0.9969, 0.003, 0.581], ["Si", 0.163, 0.3363, 0.5804], ["Si", 0.336, 0.6722, 0.5805], ["Si", 0.3324, 0.1653, 0.5815], ["Si", 0.488, 0.4943, 0.5819], ["Si", 0.6651, 0.8412, 0.5798], ["Si", 0.4916, 0.0008, 0.5799], ["Si", 0.6662, 0.3419, 0.5816], ["Si", 0.8362, 0.6727, 0.5819], ["Si", 0.8343, 0.1723, 0.5803], ["C", 0.1672, 0.6696, 0.5675], ["C", 0.3277, 0.0001, 0.5663], ["C", 0.1671, 0.17, 0.5686], ["C", 0.3292, 0.5026, 0.5672], ["C", 0.4986, 0.8378, 0.5664], ["C", 0.4974, 0.334, 0.5677], ["C", 0.6628, 0.6673, 0.5702], ["C", 0.8318, 0.0047, 0.5671], ["C", 0.6644, 0.1704, 0.569], ["C", 0.8325, 0.505, 0.5672], ["C", 0.9964, 0.8366, 0.5665], ["C", 0.9979, 0.3339, 0.5655], ["Si", 0.1672, 0.6673, 0.5271], ["Si", 0.3321, 0.0001, 0.5268], ["Si", 0.1671, 0.1672, 0.5278], ["Si", 0.3325, 0.5003, 0.5272], ["Si", 0.4997, 0.8341, 0.5268], ["Si", 0.4994, 0.3333, 0.5276], ["Si", 0.6659, 0.6664, 0.5282], ["Si", 0.8332, 0.001, 0.5271], ["Si", 0.6664, 0.1676, 0.5277], ["Si", 0.8328, 0.501, 0.5272], ["Si", 0.9992, 0.8338, 0.527], ["Si", 0.9997, 0.3329, 0.5264], ["C", 0.1667, 0.5, 0.5139], ["C", 0.3333, 0.8333, 0.5139], ["C", 0.1667, 1.0, 0.5139], ["C", 0.3333, 0.3333, 0.5139], ["C", 0.5, 0.6667, 0.5139], ["C", 0.5, 0.1667, 0.5139], ["C", 0.6667, 0.5, 0.5139], ["C", 0.8333, 0.8333, 0.5139], ["C", 0.6667, 1.0, 0.5139], ["C", 0.8333, 0.3333, 0.5139], ["C", 0.0, 0.6667, 0.5139], ["C", 0.0, 0.1667, 0.5139], ["Si", 0.1667, 0.5, 0.4738], ["Si", 0.3333, 0.8333, 0.4738], ["Si", 0.1667, 1.0, 0.4738], ["Si", 0.3333, 0.3333, 0.4738], ["Si", 0.5, 0.6667, 0.4738], ["Si", 0.5, 0.1667, 0.4738], ["Si", 0.6667, 0.5, 0.4738], ["Si", 0.8333, 0.8333, 0.4738], ["Si", 0.6667, 1.0, 0.4738], ["Si", 0.8333, 0.3333, 0.4738], ["Si", 0.0, 0.6667, 0.4738], ["Si", 0.0, 0.1667, 0.4738], ["C", 0.1667, 0.6667, 0.4605], ["C", 0.3333, 0.0, 0.4605], ["C", 0.1667, 0.1667, 0.4605], ["C", 0.3333, 0.5, 0.4605], ["C", 0.5, 0.8333, 0.4605], ["C", 0.5, 0.3333, 0.4605], ["C", 0.6667, 0.6667, 0.4605], ["C", 0.8333, 0.0, 0.4605], ["C", 0.6667, 0.1667, 0.4605], ["C", 0.8333, 0.5, 0.4605], ["C", 0.0, 0.8333, 0.4605], ["C", 0.0, 0.3333, 0.4605], ["Si", 0.1667, 0.6667, 0.4205], ["Si", 0.3333, 0.0, 0.4205], ["Si", 0.1667, 0.1667, 0.4205], ["Si", 0.3333, 0.5, 0.4205], ["Si", 0.5, 0.8333, 0.4205], ["Si", 0.5, 0.3333, 0.4205], ["Si", 0.6667, 0.6667, 0.4205], ["Si", 0.8333, 0.0, 0.4205], ["Si", 0.6667, 0.1667, 0.4205], ["Si", 0.8333, 0.5, 0.4205], ["Si", 0.0, 0.8333, 0.4205], ["Si", 0.0, 0.3333, 0.4205], ["C", 1.0, 0.5, 0.4073], ["C", 0.1667, 0.8333, 0.4073], ["C", 0.0, 0.0, 0.4073], ["C", 0.1667, 0.3333, 0.4073], ["C", 0.3333, 0.6667, 0.4073], ["C", 0.3333, 0.1667, 0.4073], ["C", 0.5, 0.5, 0.4073], ["C", 0.6667, 0.8333, 0.4073], ["C", 0.5, 1.0, 0.4073], ["C", 0.6667, 0.3333, 0.4073], ["C", 0.8333, 0.6667, 0.4073], ["C", 0.8333, 0.1667, 0.4073], ["Si", 1.0, 0.5, 0.3672], ["Si", 0.1667, 0.8333, 0.3672], ["Si", 0.0, 0.0, 0.3672], ["Si", 0.1667, 0.3333, 0.3672], ["Si", 0.3333, 0.6667, 0.3672], ["Si", 0.3333, 0.1667, 0.3672], ["Si", 0.5, 0.5, 0.3672], ["Si", 0.6667, 0.8333, 0.3672], ["Si", 0.5, 1.0, 0.3672], ["Si", 0.6667, 0.3333, 0.3672], ["Si", 0.8333, 0.6667, 0.3672], ["Si", 0.8333, 0.1667, 0.3672], ["C", 0.1667, 0.6667, 0.3538], ["C", 0.3333, 0.0, 0.3538], ["C", 0.1667, 0.1667, 0.3538], ["C", 0.3333, 0.5, 0.3538], ["C", 0.5, 0.8333, 0.3538], ["C", 0.5, 0.3333, 0.3538], ["C", 0.6667, 0.6667, 0.3538], ["C", 0.8333, 0.0, 0.3538], ["C", 0.6667, 0.1667, 0.3538], ["C", 0.8333, 0.5, 0.3538], ["C", 0.0, 0.8333, 0.3538], ["C", 0.0, 0.3333, 0.3538], ["H", 0.1667, 0.6667, 0.3311], ["H", 0.3333, 0.0, 0.3311], ["H", 0.1667, 0.1667, 0.3311], ["H", 0.3333, 0.5, 0.3311], ["H", 0.5, 0.8333, 0.3311], ["H", 0.5, 0.3333, 0.3311], ["H", 0.6667, 0.6667, 0.3311], ["H", 0.8333, 0.0, 0.3311], ["H", 0.6667, 0.1667, 0.3311], ["H", 0.8333, 0.5, 0.3311], ["H", 0.0, 0.8333, 0.3311], ["H", 0.0, 0.3333, 0.3311], ["Si", 0.9989, 0.4991, 0.0008], ["Si", 0.1598, 0.8266, 0.9984], ["Si", 0.0048, 0.0023, 0.0018], ["Si", 0.1701, 0.3343, 0.0011], ["Si", 0.3355, 0.6713, 0.9993], ["Si", 0.3315, 0.1663, 0.0009], ["Si", 0.5033, 0.502, 0.9975], ["Si", 0.6733, 0.8438, 0.998], ["Si", 0.4988, 0.0007, 0.0015], ["Si", 0.6649, 0.3263, 0.9994], ["Si", 0.8364, 0.6661, 0.0003], ["Si", 0.8418, 0.168, 0.0017], ["C", 0.1672, 0.6664, 0.0132], ["C", 0.3284, 0.9965, 0.0127], ["C", 0.169, 0.1688, 0.0153], ["C", 0.3372, 0.5036, 0.012], ["C", 0.5032, 0.8353, 0.0127], ["C", 0.5016, 0.3334, 0.0122], ["C", 0.6689, 0.6713, 0.011], ["C", 0.8371, 0.0005, 0.0142], ["C", 0.67, 0.1657, 0.0135], ["C", 0.8295, 0.4954, 0.0134], ["C", 0.0004, 0.8329, 0.0136], ["C", 0.0042, 0.3363, 0.0137], ["Si", 0.167, 0.6669, 0.0532], ["Si", 0.3315, 0.9987, 0.0531], ["Si", 0.1671, 0.1671, 0.0542], ["Si", 0.3344, 0.5009, 0.0528], ["Si", 0.5008, 0.8333, 0.0531], ["Si", 0.5006, 0.3339, 0.0529], ["Si", 0.6669, 0.6678, 0.0524], ["Si", 0.8335, 0.9994, 0.0538], ["Si", 0.6674, 0.167, 0.0536], ["Si", 0.832, 0.4987, 0.0534], ["Si", 0.0003, 0.8332, 0.0535], ["Si", 0.0009, 0.3341, 0.0537], ["C", 0.1667, 0.5, 0.0666], ["C", 0.3333, 0.8333, 0.0666], ["C", 0.1667, 1.0, 0.0666], ["C", 0.3333, 0.3333, 0.0666], ["C", 0.5, 0.6667, 0.0666], ["C", 0.5, 0.1667, 0.0666], ["C", 0.6667, 0.5, 0.0666], ["C", 0.8333, 0.8333, 0.0666], ["C", 0.6667, 1.0, 0.0666], ["C", 0.8333, 0.3333, 0.0666], ["C", 0.0, 0.6667, 0.0666], ["C", 0.0, 0.1667, 0.0666], ["Si", 0.1667, 0.5, 0.1067], ["Si", 0.3333, 0.8333, 0.1067], ["Si", 0.1667, 1.0, 0.1067], ["Si", 0.3333, 0.3333, 0.1067], ["Si", 0.5, 0.6667, 0.1067], ["Si", 0.5, 0.1667, 0.1067], ["Si", 0.6667, 0.5, 0.1067], ["Si", 0.8333, 0.8333, 0.1067], ["Si", 0.6667, 1.0, 0.1067], ["Si", 0.8333, 0.3333, 0.1067], ["Si", 0.0, 0.6667, 0.1067], ["Si", 0.0, 0.1667, 0.1067], ["C", 0.1667, 0.6667, 0.12], ["C", 0.3333, 0.0, 0.12], ["C", 0.1667, 0.1667, 0.12], ["C", 0.3333, 0.5, 0.12], ["C", 0.5, 0.8333, 0.12], ["C", 0.5, 0.3333, 0.12], ["C", 0.6667, 0.6667, 0.12], ["C", 0.8333, 0.0, 0.12], ["C", 0.6667, 0.1667, 0.12], ["C", 0.8333, 0.5, 0.12], ["C", 0.0, 0.8333, 0.12], ["C", 0.0, 0.3333, 0.12], ["Si", 0.1667, 0.6667, 0.16], ["Si", 0.3333, 0.0, 0.16], ["Si", 0.1667, 0.1667, 0.16], ["Si", 0.3333, 0.5, 0.16], ["Si", 0.5, 0.8333, 0.16], ["Si", 0.5, 0.3333, 0.16], ["Si", 0.6667, 0.6667, 0.16], ["Si", 0.8333, 0.0, 0.16], ["Si", 0.6667, 0.1667, 0.16], ["Si", 0.8333, 0.5, 0.16], ["Si", 0.0, 0.8333, 0.16], ["Si", 0.0, 0.3333, 0.16], ["C", 1.0, 0.5, 0.1732], ["C", 0.1667, 0.8333, 0.1732], ["C", 0.0, 0.0, 0.1732], ["C", 0.1667, 0.3333, 0.1732], ["C", 0.3333, 0.6667, 0.1732], ["C", 0.3333, 0.1667, 0.1732], ["C", 0.5, 0.5, 0.1732], ["C", 0.6667, 0.8333, 0.1732], ["C", 0.5, 1.0, 0.1732], ["C", 0.6667, 0.3333, 0.1732], ["C", 0.8333, 0.6667, 0.1732], ["C", 0.8333, 0.1667, 0.1732], ["Si", 1.0, 0.5, 0.2133], ["Si", 0.1667, 0.8333, 0.2133], ["Si", 0.0, 0.0, 0.2133], ["Si", 0.1667, 0.3333, 0.2133], ["Si", 0.3333, 0.6667, 0.2133], ["Si", 0.3333, 0.1667, 0.2133], ["Si", 0.5, 0.5, 0.2133], ["Si", 0.6667, 0.8333, 0.2133], ["Si", 0.5, 1.0, 0.2133], ["Si", 0.6667, 0.3333, 0.2133], ["Si", 0.8333, 0.6667, 0.2133], ["Si", 0.8333, 0.1667, 0.2133], ["C", 0.1667, 0.6667, 0.2267], ["C", 0.3333, 0.0, 0.2267], ["C", 0.1667, 0.1667, 0.2267], ["C", 0.3333, 0.5, 0.2267], ["C", 0.5, 0.8333, 0.2267], ["C", 0.5, 0.3333, 0.2267], ["C", 0.6667, 0.6667, 0.2267], ["C", 0.8333, 0.0, 0.2267], ["C", 0.6667, 0.1667, 0.2267], ["C", 0.8333, 0.5, 0.2267], ["C", 0.0, 0.8333, 0.2267], ["C", 0.0, 0.3333, 0.2267], ["H", 0.1667, 0.6667, 0.2494], ["H", 0.3333, 0.0, 0.2494], ["H", 0.1667, 0.1667, 0.2494], ["H", 0.3333, 0.5, 0.2494], ["H", 0.5, 0.8333, 0.2494], ["H", 0.5, 0.3333, 0.2494], ["H", 0.6667, 0.6667, 0.2494], ["H", 0.8333, 0.0, 0.2494], ["H", 0.6667, 0.1667, 0.2494], ["H", 0.8333, 0.5, 0.2494], ["H", 0.0, 0.8333, 0.2494], ["H", 0.0, 0.3333, 0.2494], ["O", 0.8603, 0.6848, 0.6168], ["O", 0.7871, 0.0539, 0.6719], ["O", 0.4116, 0.8553, 0.9169], ["O", 0.3346, 0.179, 0.758], ["O", 0.8635, 0.1661, 0.9676], ["O", 0.9514, 0.1721, 0.7745], ["Si", 0.62, 0.9511, 0.6844], ["O", 0.1006, 0.6634, 0.8045], ["O", 0.7211, 0.7244, 0.8315], ["O", 0.0072, 0.2803, 0.8943], ["Si", 0.9582, 0.5831, 0.7834], ["O", 0.6025, 0.4936, 0.9081], ["Si", 0.7255, 0.8627, 0.8166], ["O", 0.1698, 0.0937, 0.6942], ["O", 0.2623, 0.6638, 0.7185], ["Si", 0.6341, 0.3486, 0.6496], ["Si", 0.4473, 0.4883, 0.6497], ["O", 0.6577, 0.8674, 0.6146], ["Si", 0.3135, 0.7012, 0.9314], ["Si", 0.4045, 0.9831, 0.8977], ["Si", 0.5093, 0.2618, 0.7519], ["O", 0.2862, 0.9697, 0.6605], ["O", 0.391, 0.4418, 0.7283], ["O", 0.3046, 0.441, 0.6672], ["O", 0.8073, 0.2445, 0.7204], ["O", 0.9948, 0.4812, 0.6123], ["O", 0.1405, 0.3411, 0.6152], ["O", 0.9972, 0.3795, 0.6616], ["O", 0.545, 0.4219, 0.6607], ["Si", 0.5154, 0.5272, 0.7516], ["O", 0.14, 0.6409, 0.9254], ["O", 0.1297, 0.7948, 0.9641], ["O", 0.6734, 0.3671, 0.6157], ["O", 0.4682, 0.1271, 0.9191], ["O", 0.1726, 0.3147, 0.9664], ["O", 0.4591, 0.5962, 0.7763], ["Zn", 0.1128, 0.9256, 0.8657], ["Si", 0.2091, 0.7877, 0.7827], ["Si", 0.1297, 0.6904, 0.7198], ["O", 0.563, 0.0299, 0.7054], ["O", 0.3116, 0.1663, 0.9661], ["O", 0.0112, 0.8685, 0.6609], ["Si", 0.4865, 0.759, 0.7792], ["O", 0.4958, 0.015, 0.9675], ["Zn", 0.4573, 0.5157, 0.9234], ["O", 0.7985, 0.007, 0.8371], ["O", 0.6614, 0.6646, 0.7382], ["O", 0.6921, 0.8851, 0.9632], ["Si", 0.5759, 0.1416, 0.9441], ["Si", 0.781, 0.0366, 0.9443], ["O", 0.5087, 0.8819, 0.6582], ["Si", 0.9247, 0.02, 0.7647], ["Zn", 0.2707, 0.5016, 0.7036], ["Si", 0.0029, 0.3497, 0.6277], ["O", 0.8767, 0.0235, 0.9192], ["O", 0.5437, 0.1766, 0.6542], ["Si", 0.0031, 0.6414, 0.947], ["Si", 0.2102, 0.0762, 0.7817], ["O", 0.0689, 0.006, 0.7613], ["O", 0.6228, 0.8189, 0.7003], ["Si", 0.4012, 0.0643, 0.6367], ["Zn", 0.694, 0.5007, 0.9433], ["O", 0.193, 0.153, 0.8089], ["Si", 0.0082, 0.7599, 0.6363], ["Zn", 0.9629, 0.3199, 0.7506], ["Zn", 0.9337, 0.1975, 0.6968], ["Zn", 0.0958, 0.4562, 0.9103], ["Si", 0.9468, 0.4983, 0.6735], ["O", 0.3455, 0.7724, 0.7774], ["O", 0.0953, 0.3136, 0.7193], ["O", 0.241, 0.929, 0.8903], ["O", 0.9847, 0.9979, 0.6147], ["O", 0.8621, 0.5991, 0.8533], ["O", 0.3648, 0.6902, 0.6151], ["O", 0.1442, 0.8297, 0.614], ["O", 0.8553, 0.6568, 0.9662], ["O", 0.5105, 0.0232, 0.8709], ["O", 0.8601, 0.1954, 0.616], ["Si", 0.5097, 0.773, 0.6348], ["O", 0.5835, 0.1616, 0.7587], ["O", 0.8532, 0.6355, 0.7968], ["O", 0.0872, 0.707, 0.7552], ["O", 0.8878, 0.5764, 0.9209], ["O", 0.8457, 0.9584, 0.7338], ["O", 0.1473, 0.8371, 0.7064], ["O", 0.0269, 0.6414, 0.6545], ["O", 0.1619, 0.1761, 0.9204], ["O", 0.5532, 0.2697, 0.718], ["O", 0.9895, 0.5027, 0.9664], ["O", 0.4434, 0.4606, 0.6149], ["Zn", 0.0227, 0.0742, 0.8307], ["O", 0.5486, 0.6646, 0.6505], ["Si", 0.1687, 0.1679, 0.954], ["Si", 0.1567, 0.9504, 0.682], ["O", 0.3427, 0.1496, 0.616], ["O", 0.59, 0.858, 0.7541], ["O", 0.0036, 0.8661, 0.8324], ["O", 0.7765, 0.4136, 0.6688], ["O", 0.3437, 0.6903, 0.9648], ["Si", 0.0205, 0.1391, 0.9002], ["Si", 0.682, 0.822, 0.7315], ["Si", 0.6371, 0.176, 0.7247], ["O", 0.9881, 0.5474, 0.7061], ["O", 0.027, 0.0238, 0.9672], ["O", 0.2494, 0.9495, 0.7891], ["O", 0.6495, 0.2993, 0.9629], ["O", 0.8255, 0.8994, 0.7889], ["O", 0.5153, 0.5019, 0.9633], ["Si", 0.8637, 0.703, 0.8288], ["O", 0.5622, 0.8273, 0.8098], ["O", 0.8988, 0.4306, 0.7709], ["Zn", 0.2356, 0.2406, 0.7209], ["O", 0.5678, 0.4205, 0.7654], ["Zn", 0.8543, 0.002, 0.6393], ["Zn", 0.6623, 0.0243, 0.8567], ["Zn", 0.7688, 0.5628, 0.8866], ["O", 0.3219, 0.5697, 0.9154], ["O", 0.4628, 0.9898, 0.614], ["O", 0.0413, 0.0675, 0.8721], ["O", 0.6885, 0.1016, 0.9289]]}, "structure_after_r2scan": {"lattice_angstrom": [[9.228, 5.328, 0.0], [-9.228, 5.328, 0.0], [0.0, 0.0, 47.208]], "sites_fractional": [["Si", 0.9986, 0.4982, 0.5782], ["Si", 0.1604, 0.8315, 0.5797], ["Si", 0.9975, 0.0001, 0.5811], ["Si", 0.1643, 0.3343, 0.5802], ["Si", 0.3364, 0.6698, 0.5803], ["Si", 0.3325, 0.1628, 0.5816], ["Si", 0.4894, 0.492, 0.5817], ["Si", 0.6651, 0.8388, 0.5795], ["Si", 0.4918, 0.9983, 0.58], ["Si", 0.6665, 0.3385, 0.5815], ["Si", 0.8362, 0.6699, 0.5818], ["Si", 0.8345, 0.1699, 0.5801], ["C", 0.1673, 0.667, 0.5675], ["C", 0.3277, 0.9976, 0.5664], ["C", 0.1674, 0.1678, 0.5686], ["C", 0.3304, 0.5008, 0.5671], ["C", 0.4989, 0.836, 0.5663], ["C", 0.498, 0.3316, 0.5677], ["C", 0.6632, 0.6655, 0.5702], ["C", 0.8323, 0.0026, 0.5671], ["C", 0.6645, 0.1679, 0.569], ["C", 0.8326, 0.5025, 0.5673], ["C", 0.9968, 0.8343, 0.5666], ["C", 0.9985, 0.3322, 0.5654], ["Si", 0.1673, 0.6668, 0.5272], ["Si", 0.3319, 0.9995, 0.527], ["Si", 0.1672, 0.1668, 0.5278], ["Si", 0.3326, 0.4999, 0.5273], ["Si", 0.4996, 0.8338, 0.5268], ["Si", 0.4994, 0.3327, 0.5276], ["Si", 0.6661, 0.666, 0.5282], ["Si", 0.8333, 0.0007, 0.5271], ["Si", 0.6663, 0.167, 0.5278], ["Si", 0.8329, 0.5006, 0.5273], ["Si", 0.9993, 0.8335, 0.5271], ["Si", 0.9997, 0.3326, 0.5264], ["C", 0.1667, 0.5, 0.5139], ["C", 0.3333, 0.8333, 0.5139], ["C", 0.1667, 1.0, 0.5139], ["C", 0.3333, 0.3333, 0.5139], ["C", 0.5, 0.6667, 0.5139], ["C", 0.5, 0.1667, 0.5139], ["C", 0.6667, 0.5, 0.5139], ["C", 0.8333, 0.8333, 0.5139], ["C", 0.6667, 1.0, 0.5139], ["C", 0.8333, 0.3333, 0.5139], ["C", 0.0, 0.6667, 0.5139], ["C", 0.0, 0.1667, 0.5139], ["Si", 0.1667, 0.5, 0.4738], ["Si", 0.3333, 0.8333, 0.4738], ["Si", 0.1667, 1.0, 0.4738], ["Si", 0.3333, 0.3333, 0.4738], ["Si", 0.5, 0.6667, 0.4738], ["Si", 0.5, 0.1667, 0.4738], ["Si", 0.6667, 0.5, 0.4738], ["Si", 0.8333, 0.8333, 0.4738], ["Si", 0.6667, 1.0, 0.4738], ["Si", 0.8333, 0.3333, 0.4738], ["Si", 0.0, 0.6667, 0.4738], ["Si", 0.0, 0.1667, 0.4738], ["C", 0.1667, 0.6667, 0.4605], ["C", 0.3333, 0.0, 0.4605], ["C", 0.1667, 0.1667, 0.4605], ["C", 0.3333, 0.5, 0.4605], ["C", 0.5, 0.8333, 0.4605], ["C", 0.5, 0.3333, 0.4605], ["C", 0.6667, 0.6667, 0.4605], ["C", 0.8333, 0.0, 0.4605], ["C", 0.6667, 0.1667, 0.4605], ["C", 0.8333, 0.5, 0.4605], ["C", 0.0, 0.8333, 0.4605], ["C", 0.0, 0.3333, 0.4605], ["Si", 0.1667, 0.6667, 0.4205], ["Si", 0.3333, 0.0, 0.4205], ["Si", 0.1667, 0.1667, 0.4205], ["Si", 0.3333, 0.5, 0.4205], ["Si", 0.5, 0.8333, 0.4205], ["Si", 0.5, 0.3333, 0.4205], ["Si", 0.6667, 0.6667, 0.4205], ["Si", 0.8333, 0.0, 0.4205], ["Si", 0.6667, 0.1667, 0.4205], ["Si", 0.8333, 0.5, 0.4205], ["Si", 0.0, 0.8333, 0.4205], ["Si", 0.0, 0.3333, 0.4205], ["C", 1.0, 0.5, 0.4073], ["C", 0.1667, 0.8333, 0.4073], ["C", 0.0, 0.0, 0.4073], ["C", 0.1667, 0.3333, 0.4073], ["C", 0.3333, 0.6667, 0.4073], ["C", 0.3333, 0.1667, 0.4073], ["C", 0.5, 0.5, 0.4073], ["C", 0.6667, 0.8333, 0.4073], ["C", 0.5, 1.0, 0.4073], ["C", 0.6667, 0.3333, 0.4073], ["C", 0.8333, 0.6667, 0.4073], ["C", 0.8333, 0.1667, 0.4073], ["Si", 1.0, 0.5, 0.3672], ["Si", 0.1667, 0.8333, 0.3672], ["Si", 0.0, 0.0, 0.3672], ["Si", 0.1667, 0.3333, 0.3672], ["Si", 0.3333, 0.6667, 0.3672], ["Si", 0.3333, 0.1667, 0.3672], ["Si", 0.5, 0.5, 0.3672], ["Si", 0.6667, 0.8333, 0.3672], ["Si", 0.5, 1.0, 0.3672], ["Si", 0.6667, 0.3333, 0.3672], ["Si", 0.8333, 0.6667, 0.3672], ["Si", 0.8333, 0.1667, 0.3672], ["C", 0.1667, 0.6667, 0.3538], ["C", 0.3333, 0.0, 0.3538], ["C", 0.1667, 0.1667, 0.3538], ["C", 0.3333, 0.5, 0.3538], ["C", 0.5, 0.8333, 0.3538], ["C", 0.5, 0.3333, 0.3538], ["C", 0.6667, 0.6667, 0.3538], ["C", 0.8333, 0.0, 0.3538], ["C", 0.6667, 0.1667, 0.3538], ["C", 0.8333, 0.5, 0.3538], ["C", 0.0, 0.8333, 0.3538], ["C", 0.0, 0.3333, 0.3538], ["H", 0.1667, 0.6667, 0.3311], ["H", 0.3333, 0.0, 0.3311], ["H", 0.1667, 0.1667, 0.3311], ["H", 0.3333, 0.5, 0.3311], ["H", 0.5, 0.8333, 0.3311], ["H", 0.5, 0.3333, 0.3311], ["H", 0.6667, 0.6667, 0.3311], ["H", 0.8333, 0.0, 0.3311], ["H", 0.6667, 0.1667, 0.3311], ["H", 0.8333, 0.5, 0.3311], ["H", 0.0, 0.8333, 0.3311], ["H", 0.0, 0.3333, 0.3311], ["Si", 0.9992, 0.4978, 0.0008], ["Si", 0.1607, 0.8254, 0.9985], ["Si", 0.0048, 0.0008, 0.0018], ["Si", 0.1701, 0.3328, 0.0008], ["Si", 0.3356, 0.6693, 0.9993], ["Si", 0.3321, 0.1651, 0.0009], ["Si", 0.5038, 0.5008, 0.9976], ["Si", 0.6734, 0.8423, 0.9981], ["Si", 0.4987, 0.9994, 0.0014], ["Si", 0.6651, 0.3249, 0.9994], ["Si", 0.837, 0.6654, 0.0003], ["Si", 0.8418, 0.1665, 0.0015], ["C", 0.1678, 0.6651, 0.0132], ["C", 0.3291, 0.9957, 0.0127], ["C", 0.1692, 0.1676, 0.0152], ["C", 0.3372, 0.5021, 0.0119], ["C", 0.503, 0.8341, 0.0126], ["C", 0.5019, 0.3322, 0.0123], ["C", 0.6694, 0.6702, 0.0111], ["C", 0.8373, 0.9994, 0.0142], ["C", 0.6703, 0.1644, 0.0134], ["C", 0.8299, 0.4945, 0.0134], ["C", 0.001, 0.8321, 0.0136], ["C", 0.0042, 0.335, 0.0136], ["Si", 0.1671, 0.6667, 0.0531], ["Si", 0.3313, 0.9984, 0.0531], ["Si", 0.1671, 0.1669, 0.0541], ["Si", 0.3342, 0.5005, 0.0527], ["Si", 0.5008, 0.8332, 0.053], ["Si", 0.5006, 0.3335, 0.0528], ["Si", 0.6671, 0.6678, 0.0523], ["Si", 0.8336, 0.9991, 0.0537], ["Si", 0.6676, 0.1667, 0.0534], ["Si", 0.8318, 0.4983, 0.0533], ["Si", 0.0003, 0.8331, 0.0534], ["Si", 0.001, 0.3339, 0.0535], ["C", 0.1667, 0.5, 0.0666], ["C", 0.3333, 0.8333, 0.0666], ["C", 0.1667, 1.0, 0.0666], ["C", 0.3333, 0.3333, 0.0666], ["C", 0.5, 0.6667, 0.0666], ["C", 0.5, 0.1667, 0.0666], ["C", 0.6667, 0.5, 0.0666], ["C", 0.8333, 0.8333, 0.0666], ["C", 0.6667, 1.0, 0.0666], ["C", 0.8333, 0.3333, 0.0666], ["C", 0.0, 0.6667, 0.0666], ["C", 0.0, 0.1667, 0.0666], ["Si", 0.1667, 0.5, 0.1067], ["Si", 0.3333, 0.8333, 0.1067], ["Si", 0.1667, 1.0, 0.1067], ["Si", 0.3333, 0.3333, 0.1067], ["Si", 0.5, 0.6667, 0.1067], ["Si", 0.5, 0.1667, 0.1067], ["Si", 0.6667, 0.5, 0.1067], ["Si", 0.8333, 0.8333, 0.1067], ["Si", 0.6667, 1.0, 0.1067], ["Si", 0.8333, 0.3333, 0.1067], ["Si", 0.0, 0.6667, 0.1067], ["Si", 0.0, 0.1667, 0.1067], ["C", 0.1667, 0.6667, 0.12], ["C", 0.3333, 0.0, 0.12], ["C", 0.1667, 0.1667, 0.12], ["C", 0.3333, 0.5, 0.12], ["C", 0.5, 0.8333, 0.12], ["C", 0.5, 0.3333, 0.12], ["C", 0.6667, 0.6667, 0.12], ["C", 0.8333, 0.0, 0.12], ["C", 0.6667, 0.1667, 0.12], ["C", 0.8333, 0.5, 0.12], ["C", 0.0, 0.8333, 0.12], ["C", 0.0, 0.3333, 0.12], ["Si", 0.1667, 0.6667, 0.16], ["Si", 0.3333, 0.0, 0.16], ["Si", 0.1667, 0.1667, 0.16], ["Si", 0.3333, 0.5, 0.16], ["Si", 0.5, 0.8333, 0.16], ["Si", 0.5, 0.3333, 0.16], ["Si", 0.6667, 0.6667, 0.16], ["Si", 0.8333, 0.0, 0.16], ["Si", 0.6667, 0.1667, 0.16], ["Si", 0.8333, 0.5, 0.16], ["Si", 0.0, 0.8333, 0.16], ["Si", 0.0, 0.3333, 0.16], ["C", 1.0, 0.5, 0.1732], ["C", 0.1667, 0.8333, 0.1732], ["C", 0.0, 0.0, 0.1732], ["C", 0.1667, 0.3333, 0.1732], ["C", 0.3333, 0.6667, 0.1732], ["C", 0.3333, 0.1667, 0.1732], ["C", 0.5, 0.5, 0.1732], ["C", 0.6667, 0.8333, 0.1732], ["C", 0.5, 1.0, 0.1732], ["C", 0.6667, 0.3333, 0.1732], ["C", 0.8333, 0.6667, 0.1732], ["C", 0.8333, 0.1667, 0.1732], ["Si", 1.0, 0.5, 0.2133], ["Si", 0.1667, 0.8333, 0.2133], ["Si", 0.0, 0.0, 0.2133], ["Si", 0.1667, 0.3333, 0.2133], ["Si", 0.3333, 0.6667, 0.2133], ["Si", 0.3333, 0.1667, 0.2133], ["Si", 0.5, 0.5, 0.2133], ["Si", 0.6667, 0.8333, 0.2133], ["Si", 0.5, 1.0, 0.2133], ["Si", 0.6667, 0.3333, 0.2133], ["Si", 0.8333, 0.6667, 0.2133], ["Si", 0.8333, 0.1667, 0.2133], ["C", 0.1667, 0.6667, 0.2267], ["C", 0.3333, 0.0, 0.2267], ["C", 0.1667, 0.1667, 0.2267], ["C", 0.3333, 0.5, 0.2267], ["C", 0.5, 0.8333, 0.2267], ["C", 0.5, 0.3333, 0.2267], ["C", 0.6667, 0.6667, 0.2267], ["C", 0.8333, 0.0, 0.2267], ["C", 0.6667, 0.1667, 0.2267], ["C", 0.8333, 0.5, 0.2267], ["C", 0.0, 0.8333, 0.2267], ["C", 0.0, 0.3333, 0.2267], ["H", 0.1667, 0.6667, 0.2494], ["H", 0.3333, 0.0, 0.2494], ["H", 0.1667, 0.1667, 0.2494], ["H", 0.3333, 0.5, 0.2494], ["H", 0.5, 0.8333, 0.2494], ["H", 0.5, 0.3333, 0.2494], ["H", 0.6667, 0.6667, 0.2494], ["H", 0.8333, 0.0, 0.2494], ["H", 0.6667, 0.1667, 0.2494], ["H", 0.8333, 0.5, 0.2494], ["H", 0.0, 0.8333, 0.2494], ["H", 0.0, 0.3333, 0.2494], ["O", 0.8594, 0.6791, 0.6167], ["O", 0.7906, 0.0446, 0.672], ["O", 0.4176, 0.8495, 0.9169], ["O", 0.3382, 0.1599, 0.759], ["O", 0.866, 0.1639, 0.9675], ["O", 0.963, 0.1467, 0.7742], ["Si", 0.6248, 0.9381, 0.6847], ["O", 0.1099, 0.646, 0.8049], ["O", 0.722, 0.7022, 0.8312], ["O", 0.0143, 0.2757, 0.8934], ["Si", 0.9668, 0.5638, 0.7841], ["O", 0.6032, 0.4855, 0.9083], ["Si", 0.7287, 0.841, 0.8161], ["O", 0.1715, 0.0786, 0.6952], ["O", 0.2646, 0.6503, 0.7175], ["Si", 0.6361, 0.3409, 0.6496], ["Si", 0.4537, 0.4845, 0.6493], ["O", 0.6576, 0.8651, 0.6144], ["Si", 0.3159, 0.6959, 0.9315], ["Si", 0.4153, 0.9782, 0.8972], ["Si", 0.5119, 0.2417, 0.7526], ["O", 0.2847, 0.9573, 0.6603], ["O", 0.3952, 0.4245, 0.7283], ["O", 0.311, 0.4321, 0.6672], ["O", 0.8121, 0.2284, 0.7218], ["O", 0.995, 0.4763, 0.6124], ["O", 0.1434, 0.3392, 0.615], ["O", 0.0022, 0.3728, 0.6615], ["O", 0.5587, 0.4267, 0.6604], ["Si", 0.5222, 0.5085, 0.7511], ["O", 0.1427, 0.6362, 0.9254], ["O", 0.1317, 0.7927, 0.964], ["O", 0.6744, 0.3584, 0.6158], ["O", 0.4717, 0.1223, 0.9184], ["O", 0.1733, 0.3118, 0.9662], ["O", 0.4683, 0.5781, 0.7759], ["Zn", 0.1169, 0.9171, 0.8659], ["Si", 0.217, 0.7677, 0.7826], ["Si", 0.1312, 0.6753, 0.7196], ["O", 0.5678, 0.013, 0.7066], ["O", 0.3129, 0.1645, 0.9661], ["O", 0.0111, 0.8586, 0.6613], ["Si", 0.4934, 0.7399, 0.7785], ["O", 0.4946, 0.0134, 0.9673], ["Zn", 0.4576, 0.5073, 0.9237], ["O", 0.8034, 0.9874, 0.8359], ["O", 0.6659, 0.6437, 0.7368], ["O", 0.6933, 0.8827, 0.9633], ["Si", 0.5773, 0.1392, 0.9441], ["Si", 0.7826, 0.0338, 0.9445], ["O", 0.5112, 0.8749, 0.6587], ["Si", 0.9308, 0.9922, 0.7646], ["Zn", 0.274, 0.4879, 0.7035], ["Si", 0.0054, 0.3456, 0.6274], ["O", 0.8778, 0.0207, 0.9191], ["O", 0.537, 0.1705, 0.6549], ["Si", 0.0065, 0.6394, 0.947], ["Si", 0.2154, 0.0526, 0.7824], ["O", 0.0727, 0.9741, 0.7626], ["O", 0.6306, 0.8049, 0.6995], ["Si", 0.3982, 0.0573, 0.6367], ["Zn", 0.6969, 0.5015, 0.9438], ["O", 0.1964, 0.1272, 0.8098], ["Si", 0.0062, 0.7512, 0.6364], ["Zn", 0.97, 0.2969, 0.7516], ["Zn", 0.9378, 0.1908, 0.6963], ["Zn", 0.1028, 0.4511, 0.9098], ["Si", 0.9472, 0.4875, 0.6736], ["O", 0.3492, 0.7472, 0.7761], ["O", 0.1002, 0.3009, 0.7192], ["O", 0.2536, 0.9217, 0.8881], ["O", 0.9858, 0.9927, 0.6149], ["O", 0.8585, 0.5728, 0.8532], ["O", 0.3658, 0.6867, 0.615], ["O", 0.1423, 0.8211, 0.6141], ["O", 0.8572, 0.656, 0.9662], ["O", 0.5284, 0.0195, 0.8715], ["O", 0.8623, 0.1913, 0.6159], ["Si", 0.5103, 0.7688, 0.6345], ["O", 0.5885, 0.144, 0.7597], ["O", 0.8604, 0.6151, 0.7971], ["O", 0.0915, 0.6874, 0.7556], ["O", 0.8921, 0.5784, 0.9207], ["O", 0.854, 0.9344, 0.7335], ["O", 0.1471, 0.8217, 0.7066], ["O", 0.0218, 0.631, 0.6547], ["O", 0.1633, 0.1697, 0.9205], ["O", 0.5565, 0.2507, 0.7188], ["O", 0.9901, 0.5007, 0.9665], ["O", 0.4466, 0.4554, 0.6148], ["Zn", 0.0247, 0.0578, 0.8309], ["O", 0.5508, 0.6606, 0.6497], ["Si", 0.1696, 0.1647, 0.9541], ["Si", 0.1563, 0.936, 0.6823], ["O", 0.3408, 0.1435, 0.6161], ["O", 0.5959, 0.8377, 0.7531], ["O", 0.0027, 0.8449, 0.8333], ["O", 0.7771, 0.3951, 0.669], ["O", 0.345, 0.6858, 0.9648], ["Si", 0.0228, 0.1325, 0.9001], ["Si", 0.689, 0.8025, 0.7306], ["Si", 0.6418, 0.1588, 0.7257], ["O", 0.9882, 0.5333, 0.7063], ["O", 0.0278, 0.021, 0.9672], ["O", 0.2618, 0.9303, 0.7893], ["O", 0.6504, 0.297, 0.9628], ["O", 0.8249, 0.8722, 0.788], ["O", 0.5178, 0.5008, 0.9633], ["Si", 0.8652, 0.681, 0.8292], ["O", 0.5663, 0.8084, 0.809], ["O", 0.9117, 0.4092, 0.7729], ["Zn", 0.241, 0.2286, 0.7206], ["O", 0.5732, 0.4021, 0.7654], ["Zn", 0.8519, 0.9985, 0.638], ["Zn", 0.6734, 0.013, 0.8561], ["Zn", 0.769, 0.5469, 0.8869], ["O", 0.3237, 0.5635, 0.9154], ["O", 0.4632, 0.9854, 0.6143], ["O", 0.0414, 0.0551, 0.8725], ["O", 0.6902, 0.0987, 0.9292]]}, "definitions": "The barrier for holes is the channel's valence edge less the insulator's, and that for electrons is the insulator's conduction edge less the channel's. By our own rule, the glass's valence edge passes over one filled level for every 20 anions, which in oxides usually puts it 0.2 to 0.7 eV under the highest, and with nitrogen can put it further. Its conduction edge passes over up to as many empty levels that are spread over fewer than ten atoms.", "run_times": ["r²SCAN and HSE06 on the channel's crystal (8 atoms): 8 s on 16 vCPUs (Intel Xeon).", "melt, quench and vibrations of the glass with PET-MAD, 6 runs (119 atoms): 2,493 to 3,565 s each on 4 vCPUs (AMD EPYC).", "r²SCAN relaxation of the glass in the DFT code, 6 runs (119 atoms): 314 to 859 s each on 16 vCPUs (AMD EPYC).", "levels of the glass in the DFT code, once with HSE06 and twice with dielectric-dependent PBE0, 6 runs (119 atoms): 268 to 503 s each on 16 vCPUs (AMD EPYC, Intel Xeon).", "melt and quench of the insulator on the channel with PET-MAD, 10 runs (288 atoms): 890 to 1,532 s each on 16 vCPUs (AMD EPYC, Intel Xeon).", "r²SCAN relaxation of the stack in the DFT code, 10 runs (384 atoms): 181 to 526 s each on 16 vCPUs (AMD EPYC, Intel Xeon)."]}